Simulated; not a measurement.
{"formula": "LaIr2PdAl4", "space_group": "R-3m", "property": "Bader charges", "method": {"name": "r²SCAN, with Bader's analysis of the density", "program": "our DFT code", "known_error": "In our tests on over 100 crystals, our DFT code's and VASP's mean charges of an element differed by 0.01 e in the median, and by about 0.3 e at most, in perchlorates, where our DFT code's match a calculation with all the electrons."}, "notes": ["Sites are numbered by element in the order of the structure's list, and are given only where an element's atoms differ by 0.05 e or more.", "A Bader charge is not an oxidation state: in a salt it's usually smaller, and in an alloy it also counts how the atoms share the space.", "Our own script averages the atoms' charges, and gives any maximum of the density on a bond between two like atoms of a non-metal or metalloid to those atoms.", "Electrons between the atoms, as in an electride, count as an atom's unless the density has a maximum there.", "The values leave out spin–orbit coupling."], "structure": {"cell": {"a": 4.232, "c": 27.319}, "sites": [["La", "3a", 0, 0, 0], ["Ir", "6c", 0, 0, 0.2291], ["Pd", "3b", 0, 0, 0.5], ["Al", "6c", 0, 0, 0.1318], ["Al", "6c", 0, 0, 0.4081]], "relaxed_in": "r²SCAN", "starting_structure": "a calculated one from the Alexandria database"}, "values": {"mean_charges_e": {"La": 1.36, "Ir": -3.3, "Pd": -1.35, "Al": 1.65}, "charges_of_unlike_sites_e": {"Al1": 2.09, "Al2": 1.2}, "mean_basin_volumes_Å3": {"La": 24.7, "Ir": 31.6, "Pd": 18.6, "Al": 8.7}}, "ground_state": {"method": "r²SCAN", "program": "our DFT code", "energy_above_hull_meV_per_atom": 75, "magnetic_order": "none"}, "run_times": {"this_property": ["Our DFT code, r²SCAN single point with Bader charges (8 atoms, 722 k-points): 16 s on 4 vCPUs (AMD EPYC)."]}}